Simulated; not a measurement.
{"formula": "Ba3AlN3", "space_group": "P6_3/m", "property": "elastic stiffness", "method": {"name": "r²SCAN, from the stresses under strains of about 1% with the atoms relaxed, at 0 K", "program": "dft", "known_error": "In our tests of r²SCAN on semiconductors and insulators without moments, the bulk modulus was typically 6% from the measured one (167 crystals), and the shear modulus 4%, mostly too high (57)."}, "notes": ["The constants are the independent ones, in Voigt's notation, with x along a and y in the plane of a and b.", "The first three moduli are a polycrystal's, as Hill's means of Reuss's and Voigt's bounds, and they give the sound speeds and the Debye temperature. The hydrostatic bulk modulus is a single crystal's, in the limit of zero pressure. The minimum conductivity is Cahill's estimate of what vibrations alone would carry in the same solid fully disordered, at high temperature, and isn't the crystal's.", "An elastically stable crystal can still have unstable vibrations."], "caution": "Some of these results are doubtful; see the notes after them.", "values": {"bulk_modulus_GPa": 33.4, "shear_modulus_GPa": 17.0, "young_modulus_GPa": 43.6, "poisson_ratio": 0.28, "elastically_stable": true, "elastic_constants_GPa": {"C11": 45.4, "C12": 12.8, "C13": 39.2, "C33": 89.0, "C44": 23.3}, "density_g_per_cm3": 4.92, "hydrostatic_bulk_modulus_GPa": 26.6, "bulk_modulus_bounds_GPa": [26.6, 40.2], "shear_modulus_bounds_GPa": [15.5, 18.5], "universal_anisotropy_index": 1.5, "bulk_over_shear_modulus": 1.96, "young_moduli_along_x_y_z_GPa": [27.4, 27.4, 36.2], "linear_compressibilities_along_x_y_z_per_TPa": [23.6, 23.6, -9.59], "longitudinal_sound_speed_km_per_s": 3.38, "transverse_sound_speed_km_per_s": 1.86, "mean_sound_speed_km_per_s": 2.07, "debye_temperature_K": 216, "minimum_lattice_thermal_conductivity_W_per_m_K": 0.49}, "structure": {"cell": {"a": 8.16, "c": 5.632}, "sites": [["Ba", "6h", 0.3623, 0.0647, 0.25], ["Al", "2c", "1/3", "2/3", 0.25], ["N", "6h", 0.1211, 0.6915, 0.25]], "relaxed_in": "r²SCAN", "starting_structure": "a calculated one from the Materials Project"}, "ground_state": {"method": "r²SCAN", "program": "dft", "energy_above_hull_meV_per_atom": 79, "magnetic_order": "none"}, "notes_on_the_results": {"notes": ["The crystal is so anisotropic that its polycrystal's bulk modulus, and what follows from that, is only a rough guide.", "The remaining notes are on the crystal's structure and ground state.", "Another structure of this formula, one built by analogy with a form of Ca₃AlN₃, in space group P2_1/c, lies 22 meV per atom below the crystal.", "At its size, the gap in r²SCAN is typically 20 to 40% too narrow, by our tests, and can be under half the real one."]}, "run_times": {"this_property": ["r²SCAN relaxation in a fixed cell for the elastic constants, 3 runs (14 atoms, 200 k-points): from 20 s (3 steps) to 42 s (4 steps) on 4 vCPUs, summing to 93 s.", "r²SCAN relaxation in a fixed cell for the elastic constants, 2 runs (14 atoms, 200 k-points, 4 steps): 31 to 34 s each on 16 vCPUs (AMD EPYC).", "Together these used 24 vCPU-minutes."]}}